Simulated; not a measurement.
{"formula": "Ag5BiTe4", "space_group": "Pmmn", "property": "electric field gradients and quadrupole couplings", "method": {"name": "r²SCAN+rVV10", "program": "dft", "known_error": "These runs use's own PAW data, which differ from the ground state's."}, "notes": ["Spin–orbit coupling is left out, which can move the gradients at and beside Bi and Te. In our tests it moved some heavy elements' by next to nothing, and Bi's in Bi₂Se₃ by over half.", "The remaining notes are on the crystal's structure and ground state.", "The ground state's band edges weren't searched for again with spin–orbit coupling, so its gap with that may be too wide. The ground state's two gaps alone don't show whether spin–orbit coupling has inverted the bands.", "r²SCAN+rVV10 puts Cu's and Ag's filled d levels too high, so such a compound's gap is typically 0.6 to 1.1 eV too narrow, and can close."], "caution": "Some of these results are doubtful; see the notes after them.", "structure": {"origin_choice": 2, "cell": {"a": 11.343, "b": 10.039, "c": 4.548}, "sites": [["Ag", "2a", 0.25, 0.25, 0.1146], ["Ag", "8g", 0.0636, 0.0503, 0.2414], ["Bi", "2b", 0.25, 0.75, 0.6389], ["Te", "4e", 0.25, 0.0572, 0.6252], ["Te", "4f", 0.5542, 0.25, 0.9254]], "relaxed_in": "r²SCAN+rVV10", "starting_structure": "a calculated one from the Alexandria database"}, "values": {"sites": {"Ag1": {"Vzz_1e21_V_per_m2": 7.35, "asymmetry": 0.02}, "Ag2": {"Vzz_1e21_V_per_m2": -9.34, "asymmetry": 0.76}, "Bi": {"Vzz_1e21_V_per_m2": 10.7, "asymmetry": 0.98, "isotope": "209Bi", "quadrupole_coupling_size_MHz": 109, "highest_NQR_line_MHz": 16.7}, "Te1": {"Vzz_1e21_V_per_m2": 1.79, "asymmetry": 0.45}, "Te2": {"Vzz_1e21_V_per_m2": -12.0, "asymmetry": 0.58}}}, "ground_state": {"method": "r²SCAN+rVV10", "program": "dft", "energy_above_hull_meV_per_atom": 41, "magnetic_order": "none"}, "notes_on_the_results": {"notes": ["The gradients are for atoms at rest. Vzz is the tensor's principal value of largest size. A coupling is the size of eQVzz/h, for the isotope's tabulated quadrupole moment Q (Stone, IAEA, INDC(NDS)-0833, 2021, and for Bi arXiv:2503.19488). A site's number counts its element's sites in the structure's order.", "By Löwdin's projections in the DFT code, Bi's p orbital along the axis of Vzz holds 0.84 electrons, and the two across it 0.89 each on average. These counts move charge from anions to cations, so they compare only between sites with like neighbours, and to about 0.03 electron. In our tests an imbalance of under 0.2 electron followed the gradient poorly.", "Where the asymmetry is near 1, Vzz's sign and axis say little.", "The remaining notes are on the crystal's structure and ground state.", "The crystal's relaxation moved far from the starting structure."]}, "run_times": {"this_property": ["r²SCAN+rVV10 single point with electric field gradients (20 atoms, 400 k-points): 49 s on 16 vCPUs (Intel Xeon).", "r²SCAN+rVV10 single point with electric field gradients on a coarser k-mesh as a check (20 atoms, 192 k-points): 2.1 min on 4 vCPUs (Intel Xeon).", "r²SCAN+rVV10 single point (20 atoms, 84 k-points): 25 s on 16 vCPUs (AMD EPYC).", "Together these used 28 vCPU-minutes."]}}